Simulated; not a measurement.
{"formula": "Rb2FeBr4", "space_group": "P-1", "property": "band gap", "method": {"name": "HSE06, without phonons or spin–orbit coupling", "program": "dft", "known_error": "In our tests on 44 magnetic insulators of 3d metals, HSE06 missed the measured gap, mostly an edge of absorption, by 0.7 eV on average, and was usually too wide."}, "notes": ["Whether the gap is direct is judged in the zone of the magnetic cell, which is twice as large as the crystal's primitive cell and folds its bands.", "Excitations within a partly filled d shell can absorb light far below this gap.", "The remaining notes are on the crystal's structure and ground state.", "r²SCAN+U+rVV10 can choose the wrong magnetic order, or give one to a crystal that really has none.", "With a U, an order of the d orbitals can distort a crystal far more than it really does."], "values": {"band_gap_eV": 3.58, "gap_type": "direct", "least_direct_gap_eV": 3.58, "sizes_of_the_largest_moments_within_atomic_spheres_μB": {"Fe": 3.53}}, "structure": {"cell": {"a": 7.102, "b": 7.474, "c": 9.741, "alpha": 89.46, "beta": 69.56, "gamma": 89.68}, "sites": [["Rb", "2i", 0.1952, 0.2448, 0.4629], ["Rb", "2i", 0.2992, 0.2526, 0.9147], ["Fe", "2i", 0.2059, 0.7478, 0.7153], ["Br", "2i", 0.0219, 0.9939, 0.2185], ["Br", "2i", 0.0234, 0.5079, 0.2247], ["Br", "2i", 0.3687, 0.7484, 0.4458], ["Br", "2i", 0.4211, 0.7537, 0.8623]], "relaxed_in": "r²SCAN+U+rVV10 (U = 2.5 eV on Fe)", "starting_structure": "a calculated one from the Alexandria database"}, "ground_state": {"method": "r²SCAN+U+rVV10", "program": "dft", "energy_above_hull_meV_per_atom": 11, "band_gap_eV": 2.9, "magnetic_order": "antiferromagnetic"}, "notes_on_the_results": {"notes": ["The remaining notes are on the crystal's structure and ground state.", "The crystal's relaxation began in space group P2_1/m with 14 atoms in the primitive cell, and didn't keep that symmetry."]}, "run_times": {"this_property": ["HSE06 single point with band energies (28 atoms, 8 k-points, bands at 6 k-points, spin-polarised): 99 s on 32 vCPUs (Intel Xeon)."]}}